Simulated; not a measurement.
{"formula": "Pd(NO3)2", "space_group": "P2_1/c", "property": "point defect", "of": {"defect": "Cl on O's site", "site": ["O", "4e", 0.031, 0.1935, 0.2099]}, "method": {"name": "HSE06 supercell at one k-point, with the atoms held where r²SCAN+rVV10 left them after a search in PBEsol, and corrected for its size", "program": "VASP 6.6.1, with our DFT code for the band gap and the permittivities, and pydefect 0.10.1 for the correction", "known_error": "Twenty donors' levels were 0.13 eV from measured ones on average, but the eight deeper than 0.1 eV were 0.3 off and the worst 1.2."}, "notes": ["Charges from +1 to −1 were calculated, in a supercell of 72 atoms whose images lie 10.1 Å apart. There, at one mean-value k-point, away from Γ, VASP relaxed 13 defect structures with PBEsol, and then, with r²SCAN+rVV10, the best at each charge that the defect held. A relaxation stops, often at its first step in the second functional, once it is predicted to gain under 4 meV more in the first or 8 meV in the second, and that gain is counted. One that runs out of steps may have up to 50 meV left. The size correction (after Kumagai and Oba) uses a static permittivity of 3.7 to 6.5 by axis. Of three sites it is on the one that is lowest at a charge of +1, by 0.27 and 0.28 eV in PBEsol. Its other charges were started only there, and on another site its levels may differ.", "Only the nearest neighbours are listed, so longer bonds may be left out.", "In such a compound of Pd, HSE06's gap may be too wide as well as too narrow, and the levels' depths err with it.", "The remaining notes are on the crystal's structure and ground state.", "In our tests on compounds of Rh, Ir, Pd, Pt or Au with oxygen or a halogen, the gap in r²SCAN+rVV10 was typically 30 to 50% narrower than HSE06's, which may itself be too wide."], "caution": "Some of these results are doubtful; see the notes after them.", "values": {"host_band_gap_eV": 3.54, "stable_charges": [1, 0, -1], "transition_levels": [{"charges": "+1/0", "above_valence_band_eV": 0.91, "below_conduction_band_eV": 2.63}, {"charges": "0/-1", "above_valence_band_eV": 2.22, "below_conduction_band_eV": 1.32}]}, "structure": {"cell": {"a": 4.61, "b": 5.93, "c": 8.138, "beta": 108.53}, "sites": [["Pd", "2a", 0, 0, 0], ["N", "4e", 0.2939, 0.1848, 0.328], ["O", "4e", 0.031, 0.1935, 0.2099], ["O", "4e", 0.3315, 0.1919, 0.9614], ["O", "4e", 0.5015, 0.0684, 0.3171]], "relaxed_in": "r²SCAN+rVV10", "starting_structure": "a calculated one from the Materials Project"}, "ground_state": {"method": "r²SCAN+rVV10", "program": "our DFT code", "energy_above_hull_meV_per_atom": 0, "magnetic_order": "none"}, "notes_on_the_results": {"notes": ["VASP then ran HSE06 on three of the defect's structures and on the perfect cell, with the atoms held. Those are the states that were stable in r²SCAN or might become so, and the hybrid hasn't tested any other charge. The valence-band top is the perfect cell's highest level, moved by r²SCAN's step from its k-point to the true top, and the gap of 3.5 eV is HSE06's by our DFT code.", "As the Fermi level rises through the gap, the defect's charge goes from +1 to 0, then −1. (+1/0) lies 0.91 eV above the valence-band top and 2.63 eV below the conduction-band bottom. (0/−1) lies 2.22 eV above the valence-band top and 1.32 eV below the conduction-band bottom.", "Counting from the valence-band top, the study from r²SCAN+rVV10's energies, in the same gap, has (+1/0) at 0.87 eV; (0/−1) at 2.25 eV.", "At a charge of +1, it has 1 N at 1.91 Å and 1 Pd at 2.21 Å, where O had 1 N at 1.29 Å and 1 Pd at 2.02 Å, and lies 0.3 Å off the site. At a charge of 0, with one unpaired electron and 90% of the atoms' spin on one N, one Cl and two O, it has 1 Pd at 2.21 Å and 1 N at 2.32 Å, where O had 1 N at 1.29 Å and 1 Pd at 2.02 Å, and lies 0.4 Å off the site, and one N atom has moved 0.7 Å away from the defect's site. At a charge of −1, it has 1 Pd at 2.22 Å and 1 N at 2.61 Å, where O had 1 N at 1.29 Å and 1 Pd at 2.02 Å, and lies 0.4 Å off the site, and one N atom has moved 1.0 Å away from the defect's site.", "At a charge of 0, HSE06 leaves a force of 1.3 eV/Å, net of any in the perfect cell, on an atom, so that state might gain up to some tenths of an eV by relaxing."]}, "run_times": {"this_property": ["Our DFT code, r²SCAN single point (18 atoms, 54 k-points): 7 s on 4 vCPUs (AMD EPYC).", "Our DFT code, r²SCAN single point (18 atoms, 200 k-points): 8 s on 16 vCPUs (AMD EPYC).", "Our DFT code, r²SCAN single point with band energies (18 atoms, 54 k-points, bands at 101 k-points): 7 s on 16 vCPUs (AMD EPYC).", "Our DFT code, r²SCAN single point with band energies, 2 runs (18 atoms): 6 s (54 k-points, bands at 11 k-points) and 11 s (96 k-points, bands at 4 k-points) on 4 vCPUs (AMD EPYC).", "Our DFT code, HSE06 single point with band energies (18 atoms, 54 k-points, bands at 1 k-point): 55 s on 16 vCPUs (AMD EPYC).", "Our DFT code, r²SCAN DFPT Γ-point phonons, permittivity and Born charges with their ground state (18 atoms, 72 k-points, further k-points of its own for the field's response): 49 s on 16 vCPUs (AMD EPYC).", "pydefect, finite-size charge corrections, 14 runs: 2 to 3 s each on 4 vCPUs (AMD EPYC), summing to 33 s.", "Its runs, timed or not, include those on the perfect crystal, and the semilocal search for the defect's structures."]}}